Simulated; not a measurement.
{"series": "Al adatoms on faces of Mo", "what_changes": "the face", "about": "These values are gathered from the members' own records, and the series may have further members that aren't given here. A pair of members is compared in the methods that have both. The methods disagree on it if two put it in opposite orders, each by more than any stated margin, and it's otherwise too close to tell if one is within that margin. Signs are counted likewise. A percentage is null where the mean size is within the margin. Agreement between methods doesn't show that they're right.", "quantities": [{"quantity": "barrier for hopping, in the easiest direction, in eV", "methods_and_checks": ["Plane-wave PAW in the DFT code. Sites and paths were searched on a learned potential that was corrected to each member's first method, and were converged in every semilocal one, while any hybrid's values are single points. A barrier for hopping is the highest saddle on the lowest route that was found from the adatom's lowest site to a copy of it, less that site's energy. On flat faces, mostly of metals, r²SCAN+rVV10's barriers have a median error of 26% against 87 measurements, which misses our mark of 20%."], "members": [{"member": "Mo(100)", "note": "Its own record lists a doubt.", "PBEsol": 1.289, "r²SCAN+rVV10": 1.399, "RPBE": 1.225}, {"member": "Mo(110)", "r²SCAN+rVV10": 0.5, "PBEsol": 0.465, "RPBE": 0.444}, {"member": "Mo(211)", "note": "Its own record lists a doubt.", "r²SCAN+rVV10": 0.452, "PBEsol": 0.424, "RPBE": 0.401}], "agreement": {"margin": 0.02, "all methods": {"on_each_member's_sign": {"agree": 3, "disagree": 0}, "on_each_pair's_order": {"agree": 3, "disagree": 0}}, "r²SCAN+rVV10 against PBEsol": {"on_each_member's_sign": {"agree": 3, "disagree": 0}, "on_each_pair's_order": {"agree": 3, "disagree": 0}, "mean_difference": 0.0577, "mean_absolute_difference_as_percent_of_the_mean_size": 7.9, "mean_absolute_difference_in_changes_between_members_as_percent_of_their_mean_size": 9.5}, "RPBE against PBEsol": {"on_each_member's_sign": {"agree": 3, "disagree": 0}, "on_each_pair's_order": {"agree": 3, "disagree": 0}, "mean_difference": -0.036, "mean_absolute_difference_as_percent_of_the_mean_size": 5.0, "mean_absolute_difference_in_changes_between_members_as_percent_of_their_mean_size": 5.0}}}, {"quantity": "barrier for exchange with a surface atom, in eV", "methods_and_checks": ["Plane-wave PAW in the DFT code. Sites and paths were searched on a learned potential that was corrected to each member's first method, and were converged in every semilocal one, while any hybrid's values are single points. In an exchange the adatom takes a surface atom's place, and that atom becomes the adatom. On flat faces, mostly of metals, r²SCAN+rVV10's barriers have a median error of 26% against 87 measurements, which misses our mark of 20%."], "members": [{"member": "Mo(100)", "note": "Its own record lists a doubt.", "PBEsol": 1.462, "r²SCAN+rVV10": 1.591, "RPBE": 1.357}, {"member": "Mo(211)", "note": "Its own record lists a doubt.", "r²SCAN+rVV10": 1.746, "PBEsol": 1.653, "RPBE": 1.528}], "agreement": {"margin": 0.02, "all methods": {"on_each_member's_sign": {"agree": 2, "disagree": 0}, "on_each_pair's_order": {"agree": 1, "disagree": 0}}, "r²SCAN+rVV10 against PBEsol": {"on_each_member's_sign": {"agree": 2, "disagree": 0}, "on_each_pair's_order": {"agree": 1, "disagree": 0}, "mean_difference": 0.111, "mean_absolute_difference_as_percent_of_the_mean_size": 7.1, "mean_absolute_difference_in_changes_between_members_as_percent_of_their_mean_size": 18.8}, "RPBE against PBEsol": {"on_each_member's_sign": {"agree": 2, "disagree": 0}, "on_each_pair's_order": {"agree": 1, "disagree": 0}, "mean_difference": -0.115, "mean_absolute_difference_as_percent_of_the_mean_size": 7.4, "mean_absolute_difference_in_changes_between_members_as_percent_of_their_mean_size": 10.5}}}, {"quantity": "adsorption energy, in eV", "methods_and_checks": ["Plane-wave PAW in the DFT code. Sites and paths were searched on a learned potential that was corrected to each member's first method, and were converged in every semilocal one, while any hybrid's values are single points. An adsorption energy is from the clean slab and the free atom, and is negative where the atom binds. Against 26 measured adsorption energies of metal atoms, nearly all on metals, r²SCAN+rVV10's median error is 26% (0.53 eV; always guessing the measured median gives 15%), and it binds too strongly in 21. That misses our mark of 10%."], "members": [{"member": "Mo(100)", "note": "Its own record lists a doubt.", "PBEsol": -5.109, "r²SCAN+rVV10": -5.015, "RPBE": -4.273}, {"member": "Mo(110)", "r²SCAN+rVV10": -4.215, "PBEsol": -4.207, "RPBE": -3.533}, {"member": "Mo(211)", "note": "Its own record lists a doubt.", "r²SCAN+rVV10": -4.862, "PBEsol": -4.867, "RPBE": -4.106}], "agreement": {"margin": 0.02, "all methods": {"on_each_member's_sign": {"agree": 3, "disagree": 0}, "on_each_pair's_order": {"agree": 3, "disagree": 0}}, "r²SCAN+rVV10 against PBEsol": {"on_each_member's_sign": {"agree": 3, "disagree": 0}, "on_each_pair's_order": {"agree": 3, "disagree": 0}, "mean_difference": 0.0303, "mean_absolute_difference_as_percent_of_the_mean_size": 0.8, "mean_absolute_difference_in_changes_between_members_as_percent_of_their_mean_size": 11.3}, "RPBE against PBEsol": {"on_each_member's_sign": {"agree": 3, "disagree": 0}, "on_each_pair's_order": {"agree": 3, "disagree": 0}, "mean_difference": 0.757, "mean_absolute_difference_as_percent_of_the_mean_size": 16.0, "mean_absolute_difference_in_changes_between_members_as_percent_of_their_mean_size": 18.0}}}]}